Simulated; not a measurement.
{"formula": "Nb0.233Zr0.767C", "space_group": "Fm-3m", "property": "random alloy", "of": {"alloy": "Nb1-xZrxC", "x": 0.767}, "method": {"name": "r²SCAN on a special quasirandom cell of 60 atoms, at 0 K and without the entropy of mixing", "program": "The DFT code, and icet 4.0 for the arrangement", "known_error": "We have no test on such alloys, and in our tests on eight alloys of two metals, the mixing energy missed the measured or fitted one by 17 meV per atom on average, and by 48 in Cu–Au."}, "notes": ["Neither end member was found to have moments, and the cell was calculated without spin.", "The distances are means over each shared site's 6 nearest atoms.", "Our list of phases has no other structure of this formula, so none was compared."], "caution": "Some of these results are doubtful; see the notes after them.", "values": {"mixing_energy_meV_per_atom": -11.8, "interaction_parameter_eV_per_shared_site": -0.132, "formation_energy_eV_per_atom": -0.929, "density_g_per_cm3": 6.83, "volume_Å3_per_atom": 12.59, "volume_above_vegards_law_percent": -0.3, "mean_nearest_neighbour_distances_Å": {"Nb–C": 2.29, "Zr–C": 2.34}}, "structure": {"cell": {"a": 4.653}, "sites": [[{"Nb": 0.233, "Zr": 0.767}, "4a", 0, 0, 0], ["C", "4b", 0.5, 0.5, 0.5]], "relaxed_in": "r²SCAN", "starting_structure": "one between the relaxed NbC and ZrC, both begun in the structure of NbC, which is a measured one from the Crystallography Open Database"}, "ground_state": {"method": "r²SCAN", "program": "dft", "energy_above_hull_meV_per_atom": 6}, "notes_on_the_results": {"notes": ["By a learned potential, NbC would distort in this structure and gain 1 meV per atom. Its energy and volume leave that out, while the alloy's cell was free to distort, so the mixing energy may be too low, and the departure from Vegard's law may be the distortion's.", "Among measured and predicted phases the hull is of Zr5NbC6 (C2/m) and ZrNbC2 (R-3m), and lies 18 meV per atom below the end members in this structure, from which the mixing energy is taken.", "The mixing energy takes the end members on the cell's own k-points, and would be −11.4 meV per atom with them on their usual meshes. In our tests on small cells of metals, the k-points left errors of up to 4 meV per atom in the mixing energy.", "The structure is the supercell's average, in NbC's symmetry, and the atoms lie up to 0.07 Å from its sites. A learned potential took the relaxation's first steps, and DFT finished it.", "The formation energy is relative to bcc Nb, ω-Zr (lower in r²SCAN than its usual form) and graphite."]}, "run_times": {"this_property": ["r²SCAN single point, 10 runs (2 atoms): from 2 s (13×13×13 k-mesh, spin-polarised, light settings) to 12 s (4,500 k-points) on 4 vCPUs (AMD EPYC), summing to 47 s.", "r²SCAN single point (60 atoms, 150 k-points): 3.2 min on 16 vCPUs (AMD EPYC).", "r²SCAN relaxation, 4 runs (2 atoms): from 3 s (21×21×21 k-mesh, 2 steps) to 5 s (20×20×20 k-mesh, 4 steps) on 4 vCPUs (AMD EPYC), summing to 15 s.", "r²SCAN relaxation (60 atoms, 4×4×4 k-mesh, 5 steps): 2.2 min on 16 vCPUs (AMD EPYC).", "r²SCAN single point with band energies, 2 runs (2 atoms, 12×12×12 k-mesh): 3 s (bands at 298 k-points) and 3 s (bands at 256 k-points) on 4 vCPUs (AMD EPYC).", "The learned potential PET-MAD, first guess at the structure, which DFT may not use (2 atoms): 9 s on 4 vCPUs (AMD EPYC).", "The learned potential PET-MAD, relaxations of the shaken end members, with the choice of their supercell (60 atoms): 35 s on 4 vCPUs (AMD EPYC).", "icet and the learned potential PET-MAD, search for a special quasirandom structure, and its relaxation to start DFT from (60 atoms): 24 s on 4 vCPUs (AMD EPYC).", "Together these used 95 vCPU-minutes.", "Its runs, timed or not, include those on its pure end members."]}}